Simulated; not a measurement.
{"formula": "BaAg2U2S7", "space_group": "I4/mmm", "property": "relaxed structure and formation energy", "method": {"name": "r²SCAN+rVV10", "program": "dft", "known_error": "On compounds of Pa to Cm in our tests, with or without rVV10, it missed over 50 measured formation enthalpies by 0.07 to 0.08 eV per atom and 147 volumes by 2.2% on average. Its competing phases and elements may have used any of our builds. Put on one zero, their energies agreed within 0.13 meV per atom in nine of ten, but about one magnetic run in fifty ended in another state."}, "notes": ["A learned potential took the relaxation's first steps, and DFT finished it. No distortion of lower symmetry was looked for, except any that an order of spins or orbitals brings, so the crystal may be unstable against one.", "The values with spin–orbit coupling rest on a further run, with no atom moved and the spins started along c. All the others leave it out. With Pa to Cm we haven't tested the coupling's effect on the formation energy against measurement, and it can differ much between functionals and between programs.", "The hull is built from a list of measured and predicted phases of these elements, in the same method. Most of those were relaxed by a learned potential and then loosely by DFT, which in a few left the potential's cell as it was.", "In our tests the cohesive energies of 22 transition metals missed by 0.4 eV per atom on average, and a compound carries its elements' errors in proportion.", "In our tests the cohesive energies of Th to Cm missed by up to 1 eV per atom.", "A label such as S1 counts that element's sites, in the structure's order.", "Our list of phases has no other structure of this formula, so none was compared.", "A partly filled 5f shell has several states in r²SCAN, and a calculation can end in one that is up to 0.1 eV per atom above the lowest, with another gap and another ranking of the magnetic orders. An order of the 5f electrons can distort a crystal far more here than it really does: in our tests it strained a cubic one by 3.5%.", "The moments on uranium are the spins alone, without the orbital moment, which opposes the spin and is usually as large or larger. The real moments on uranium, and their order, may be quite different, or they may vanish.", "Uranium has no stable isotope, so this crystal is radioactive.", "r²SCAN+rVV10 can give a metal moments that are too large, or that the real one lacks, and can choose the wrong order."], "caution": "Some of these results are doubtful; see the notes after them.", "values": {"formation_energy_eV_per_atom": -1.369, "energy_above_hull_meV_per_atom": 25, "cohesive_energy_eV_per_atom": 4.88, "band_gap_eV": 0.0, "states_at_fermi_level_per_eV_per_atom": 0.14, "unenhanced_sommerfeld_coefficient_mJ_per_K2_per_mol_of_atoms": 0.33, "density_g_per_cm3": 6.2, "volume_Å3_per_atom": 23.51, "magnetic_order": "antiferromagnetic", "kind_of_order_is_decided_in_this_method": true, "net_moment_μB_per_formula_unit": 0.0, "formation_energy_with_spin_orbit_eV_per_atom": -1.381, "band_gap_with_spin_orbit_eV": 0.0, "states_at_fermi_level_with_spin_orbit_per_eV_per_atom": 0.2, "dimensions_of_bonding": 3, "is_polar": false, "nearest_neighbours_Å": {"U–S": 2.53, "Ag–S": 2.63, "Ba–S": 3.48}, "neighbours": {"Ag": "6 S (4 at 2.63 and 2 at 2.81 Å) [AgS₆ octahedron]", "Ba": "12 S (8 at 3.48 and 4 at 3.72 Å) [BaS₁₂ cuboctahedron]", "U": "6 S (1 at 2.53, 1 at 2.59 and 4 at 2.65 Å) [US₆ octahedron, angles 83 to 97°]", "S1": "2 U at 2.59 Å (180° apart) and 4 Ba at 3.72 Å", "S2": "1 U at 2.53 Å and 4 Ag at 2.63 Å", "S3": "2 U at 2.65 Å, 1 Ag at 2.81 Å and 2 Ba at 3.48 Å"}, "shortest_distances_of_other_pairs_Å": {"Ag–U": 3.62, "Ag–Ag": 3.72}, "lowest_mixture_of_other_formulas": [{"formula": "BaU2S5", "space_group": "P2_1/c", "share_of_atoms": 0.538, "formation_energy_eV_per_atom": -2.038, "structure_is_from": "the Materials Project"}, {"formula": "Ag5US6", "space_group": "C2/m", "share_of_atoms": 0.323, "formation_energy_eV_per_atom": -0.544, "structure_is_from": "Alexandria"}, {"formula": "AgS2", "space_group": "Pa-3", "share_of_atoms": 0.081, "formation_energy_eV_per_atom": -0.093, "structure_is_by_analogy": true}, {"formula": "Ba3AgUS6", "space_group": "R-3c", "share_of_atoms": 0.059, "formation_energy_eV_per_atom": -1.947, "structure_is_from": "the Materials Project"}], "energy_above_that_mixture_meV_per_atom": 25}, "structure": {"cell": {"a": 5.267, "c": 20.339}, "sites": [["Ag", "4d", 0, 0.5, 0.25], ["Ba", "2a", 0, 0, 0], ["U", "4e", 0, 0, 0.3725], ["S", "2b", 0, 0, 0.5], ["S", "4e", 0, 0, 0.2482], ["S", "8g", 0, 0.5, 0.1117]], "relaxed_in": "r²SCAN+rVV10", "before_relaxation": {"source": "a calculated one from the Alexandria database", "space_group": "Immm", "cell": {"a": 5.202, "b": 5.264, "c": 22.037}, "sites": [["Ag", "4i", 0, 0, 0.2242], ["Ba", "2b", 0, 0.5, 0.5], ["U", "4j", 0.5, 0, 0.3812], ["S", "2d", 0.5, 0, 0.5], ["S", "4i", 0, 0, 0.1052], ["S", "4i", 0, 0, 0.3965], ["S", "4j", 0.5, 0, 0.2656]]}}, "notes_on_the_results": {"notes": ["The states at the Fermi level are averaged over about 0.1 eV. Its bands overlap so little that this average may be what gives it most of them, so they and the Sommerfeld coefficient are only rough.", "The crystal's relaxation moved far from the starting structure.", "The crystal's relaxation began in space group Immm with 12 atoms in the primitive cell, and ended within 0.03 Å of the higher symmetry of space group I4/mmm.", "Through its 6 S, Ag shares edges with 4 Ag and 4 U, and corners with 4 Ag (Ag–S–Ag 178°) and 4 Ba. Through its 12 S, Ba shares faces with 4 Ba and 8 U, and corners with 8 Ag and 4 Ba. Through its 6 S, U shares faces with 4 Ba, edges with 4 Ag, and corners with 5 U (U–S–U 166 to 180°).", "The formation energy is relative to fcc Ag, bcc Ba, α-U and orthorhombic S₈.", "It has no gap, as the valence and conduction bands overlap, by at least 0.14 eV. r²SCAN puts the filled 5f levels of uranium too high and the empty ones too low, which can close a gap.", "With spin–orbit coupling it has no gap, as the valence and conduction bands overlap by at least 0.20 eV. Without it there is none, as they overlap by at least 0.14 eV. The two overlaps come from different k-points, so a change in them needn't all be the coupling's.", "Its bands, in r²SCAN+rVV10, touch or overlap only slightly, and that functional can close a real gap."]}, "run_times": {"relaxation_and_ground_state": ["The learned potential PET-OMat, first guess at the structure, which DFT may not use (12 atoms): 8 s on 4 vCPUs (AMD EPYC).", "r²SCAN+rVV10 single point, 2 runs (12 atoms): 38 s (243 k-points, light settings) and 1.7 min (48 k-points, spin-polarised) on 4 vCPUs (Intel Xeon).", "r²SCAN+rVV10 single point, 9 runs (spin-polarised): from 15 s (12 atoms, 144 k-points, light settings) to 73 s (24 atoms, 100 k-points, light settings) on 16 vCPUs, summing to 5.6 min.", "r²SCAN+rVV10 relaxation, 8 runs (spin-polarised): from 2.2 min (24 atoms, 32 k-points, 9 steps) to 9.3 min (24 atoms, 64 k-points, 8 steps) on 16 vCPUs, summing to 36 min.", "r²SCAN+rVV10 single point, 10 runs (spin-polarised, light settings): from 15 s (12 atoms, 144 k-points) to 63 s (24 atoms, 100 k-points) on 16 vCPUs, summing to 5.5 min.", "r²SCAN+rVV10 single point with band energies, 3 runs (24 atoms, 200 k-points, spin-polarised): from 29 s (bands at 25 k-points) to 3.0 min (bands at 118 k-points) on 16 vCPUs, summing to 4.7 min.", "r²SCAN+rVV10 single point with density of states (24 atoms, 36 k-points, 288-point k-mesh for the density of states, spin-polarised): 2.0 min on 16 vCPUs (Intel Xeon).", "r²SCAN+rVV10+SOC single point with density of states (24 atoms, 36 k-points, 288-point k-mesh for the density of states): 4.3 min on 16 vCPUs (Intel Xeon).", "r²SCAN+rVV10+SOC single point with band energies (24 atoms, 36 k-points, bands at 14 k-points): 46 s on 16 vCPUs (AMD EPYC).", "Together these used 16 vCPU-hours."]}}